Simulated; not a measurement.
{"formula": "Sr5Mg3", "space_group": "P6_3/mcm", "property": "magnetic ground state among collinear orders", "method": {"name": "r²SCAN", "program": "dft", "known_error": "On metals with no moment on V to Ni or in an f shell in our tests, it told rightly whether a magnet has a net moment or is an antiferromagnet in 4 of 7, gave moments to 7 of 18 that have no magnetic order, and made weak magnets' moments several times too large. Its competing phases and elements may have used any of our builds. Put on one zero, their energies agreed within 0.13 meV per atom in nine of ten, but about one magnetic run in fifty ended in another state."}, "notes": ["The moments are spins alone, and a site's is that within a sphere whose radius is about 0.4 of its atom's shortest bond.", "A label such as Sr1 counts that element's sites, in the structure's order."], "caution": "Some of these results are doubtful; see the notes after them.", "values": {"magnetic_order": "antiferromagnetic", "kind_of_order_is_decided_in_this_method": true, "net_moment_μB_per_formula_unit": 0.0}, "structure": {"cell": {"a": 10.478, "c": 7.327}, "sites": [["Sr", "4d", "1/3", "2/3", 0], ["Sr", "6g", 0.2501, 0, 0.25], ["Mg", "6g", 0.5964, 0, 0.25]], "relaxed_in": "r²SCAN", "starting_structure": "a calculated one from the Alexandria database"}, "ground_state": {"method": "r²SCAN", "program": "dft", "energy_above_hull_meV_per_atom": 69}, "notes_on_the_results": {"notes": ["By their coarse meshes of k-points, the list's energies can be several meV off.", "Another structure of this formula, one from Alexandria in space group P4/mmm, lies 37 meV per atom below the crystal.", "Spins are opposed in half of the Sr1–Sr1 pairs at 3.66 Å. The spins form (001) layers 3.7 Å apart, two up and two down. DFT often gives a metal weak moments that the real one lacks, so this one's may not be real.", "This is the lowest state found from 14 collinear starts. The list's distances and energies, per magnetic atom, are from rougher runs with fewer k-points, on the structure relaxed from parallel spins. With the two compared states relaxed and with the full k-points, this state lies 12.7 meV per magnetic atom below parallel spins. Most of the moment lies outside the spheres of the atoms that count as magnetic, so these energies aren't couplings between those atoms' spins. The atoms that count as magnetic here are 2/5 of the Sr.", "In its magnetic order, a distortion shifts atoms by up to 0.01 Å, which is averaged out in the structure that is given."]}}